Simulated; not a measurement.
{"formula": "BaCuCrF7", "space_group": "C2", "property": "effective masses", "method": {"name": "r²SCAN+U without spin–orbit coupling or phonons, as the bare bands' conductivity masses, averaged over each edge's carriers at 300 K", "program": "The DFT code and BoltzTraP2 26.3.1"}, "notes": ["A carrier's mass is the harmonic mean over directions.", "The distance to the next band is the least at one k-point, among the states within 0.1 eV of the edge.", "The moments are held in their order, which a real crystal may have lost at 300 K. Another order, even of nearly the same energy, can halve or double a heavy mass.", "Values are capped at 50 mₑ. A heavier mass is only rough, and the interpolation's noise can make it far too light.", "These masses can depend strongly on the U, and with the same U two codes differed by a quarter in one of our tests. Real carriers in such a crystal may hop as small polarons, which are left out.", "The remaining notes are on the crystal's structure and ground state.", "r²SCAN+U can choose the wrong magnetic order, or give one to a crystal that really has none."], "caution": "Some of these results are doubtful; see the notes after them.", "structure": {"cell": {"a": 10.636, "b": 9.872, "c": 5.636, "beta": 118.63}, "sites": [["Ba", "2a", 0, 0, 0], ["Ba", "2b", 0, 0.3681, 0.5], ["Cu", "4c", 0.1846, 0.5818, 0.123], ["Cr", "4c", 0.1897, 0.7949, 0.6329], ["F", "2a", 0, 0.5022, 0], ["F", "2b", 0, 0.8766, 0.5], ["F", "4c", 0.1215, 0.7398, 0.2686], ["F", "4c", 0.1274, 0.2273, 0.2628], ["F", "4c", 0.131, 0.1394, 0.7641], ["F", "4c", 0.1334, 0.6301, 0.7325], ["F", "4c", 0.246, 0.8845, 0.9727], ["F", "4c", 0.2461, 0.9584, 0.5226]], "relaxed_in": "r²SCAN+U (U = 1 eV on Cr)", "starting_structure": "a guess, made by putting other elements into another crystal's structure, and relaxing or resizing it with learned potentials"}, "values": {"electron_mass_mₑ": 25, "electron_masses_by_direction_mₑ": {"along b": 13, "along c": 23, "normal to the bc plane": "over 50"}, "electron_density_of_states_mass_mₑ": 12, "effective_density_of_conduction_states_at_300_K_per_cm3": 1.1e+21, "distance_to_the_next_conduction_band_of_its_spin_eV": 0.0, "hole_mass_mₑ": 28, "hole_masses_by_direction_mₑ": {"along c": 11, "along b": "over 50", "normal to the bc plane": "over 50"}, "hole_density_of_states_mass_mₑ": 22, "effective_density_of_valence_states_at_300_K_per_cm3": 2.6e+21, "distance_to_the_next_valence_band_of_its_spin_eV": 0.0}, "ground_state": {"method": "r²SCAN+U", "program": "dft", "energy_above_hull_meV_per_atom": 2, "magnetic_order": "antiferromagnetic", "kind_of_order_is_decided_in_this_method": false}, "notes_on_the_results": {"notes": ["Electrons: 13.1 mₑ along b, 22.8 along c and 770 normal to the bc plane, with a harmonic mean of 24.7. Their density-of-states mass, with all bands and valleys, is 12.2 mₑ. At the edge's own wavevector, the next band of its spin lies 0.10 eV higher. Among the states within 0.1 eV of the edge, that vertical distance falls to zero.", "Holes: 11.3 mₑ along c, 62 along b and over 1700 normal to the bc plane, with a harmonic mean of 28.5. Their density-of-states mass, with all bands and valleys, is 21.8 mₑ. At the edge's own wavevector, the next band of its spin lies 0.03 eV lower. Among the states within 0.1 eV of the edge, that vertical distance falls to zero.", "The gap of these bands, 1.37 eV, is well under HSE06's, 4.34, but HSE06 can overstate the gaps of such compounds, so either may be the nearer.", "The magnetic cell is twice as large as the crystal's primitive cell. That folds the bands, so the next band can be the same one, brought from another wavevector.", "The remaining notes are on the crystal's structure and ground state.", "The magnetic order is undecided, since the lowest states are too close to rank with confidence.", "The crystal has moments on Cu, which has no U, and in our tests on such compounds the gap in r²SCAN+U was typically a third of HSE06's."], "on_the_method": {"known_error": "We have no test on magnets or on bands as narrow as its electrons' and holes', whose masses depend strongly on the functional and the U, and whose real carriers often hop as small polarons."}}, "run_times": {"this_property": ["r²SCAN+U single point with band energies, 5 runs (40 atoms, 84 k-points, spin-polarised): from 3.4 min (bands at 38 k-points) to 20 min (bands at 320 k-points) on 16 vCPUs (Intel Xeon), summing to 45 min.", "BoltzTraP2, band interpolation and Boltzmann transport (40 atoms, 8 bands, 119 irreducible k-points): 4 s on 4 vCPUs (AMD EPYC).", "Together these used 12 vCPU-hours."]}}